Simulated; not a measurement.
{"formula": "Tl3VS4", "space_group": "I-43m", "property": "relaxed structure and ground state", "method": {"name": "r²SCAN", "program": "ABINIT 10.8.3", "in_general": "The crystal is relaxed with density functional theory in ABINIT, a plane-wave PAW code, using r²SCAN, a meta-GGA functional, with spin. DFT starts from a learned potential's guess (PET-MAD or PET-OMat) where that lies near the starting structure, and from the starting structure too where the guess goes far. A few collinear magnetic orders are tried wherever a moment survives, and the relaxation keeps the starting symmetry unless such an order lowers it. All this is at 0 K, for perfectly ordered crystals, without zero-point energy, spin–orbit coupling, a Hubbard U or long-range dispersion forces. ABINIT's PAW files are the JTH set, which was made with PBE.", "caveats": ["Spin–orbit coupling, which is left out, may narrow this gap. In our tests on 202 insulators with thallium, pooled over methods from PBE and r²SCAN to hybrids and G₀W₀, it took 0.15 eV off the gap in the median, and up to 1.0."]}, "structure": {"cell": {"a": 7.597}, "sites": [["Tl", "6b", 0, 0.5, 0.5], ["V", "2a", 0, 0, 0], ["S", "8c", 0.164, 0.164, 0.164]], "relaxed_in": "r²SCAN", "starting_structure": "a measured one from the Crystallography Open Database", "before_relaxation": {"space_group": "I-43m", "cell": {"a": 7.504}, "sites": [["Tl", "6b", 0, 0.5, 0.5], ["V", "2a", 0, 0, 0], ["S", "8c", 0.167, 0.167, 0.167]]}}, "values": {"volume_Å3_per_atom": 27.4, "density_g_per_cm3": 6.0, "formation_energy_eV_per_atom": -0.745, "band_gap_eV": 2.17, "least_direct_gap_eV": 2.17, "magnetic_order": "none"}, "measured": ["Measured at an unlisted temperature: a = 7.504 Å (Comptes Rendus Hebdomadaires des Seances de l'Academie des Sciences, Serie C, Sciences Chimiques 287, 47, 1978; COD 1530958). The relaxed volume is 3.8% larger. In the measured cell, the relaxed fractional coordinates put every atom within 0.04 Å of its measured place."], "notes_on_the_results": {"notes": ["Relaxed Tl₃VS₄: space group I-43m, 8 atoms in the primitive cell, 27.40 Å³ per atom, 6.00 g/cm³", "Neighbours: Tl has 4 S at 3.10 Å, 4 Tl at 3.80 Å and 2 V at 3.80 Å. V has 4 S at 2.16 Å [VS₄ tetrahedron]. S has 1 V at 2.16 Å and 3 Tl at 3.10 Å.", "Formation energy: −0.745 eV per atom, from hcp Tl (space group P6_3/mmc), bcc V (space group Im-3m) and orthorhombic S₈ (space group Fddd).", "Magnetism: no moments survive from a start with parallel spins.", "Band gap (r²SCAN): 2.17 eV, direct, at N. Spin–orbit coupling, which is left out, may narrow this gap. In our tests on 202 insulators with thallium, pooled over methods from PBE and r²SCAN to hybrids and G₀W₀, it took 0.15 eV off the gap in the median, and up to 1.0."]}, "run_times": {"this_calculation": ["ABINIT, r²SCAN single point (8 atoms, 3×3×3 k-mesh, spin-polarised, light settings): 2.0 min on 16 vCPUs (Intel Xeon).", "The learned potential PET-OMat, finite-difference Hessian to precondition DFT's relaxation, 2 runs (8 atoms): 11 to 13 s each on 4 vCPUs (AMD EPYC).", "ABINIT, r²SCAN relaxation, 2 runs (8 atoms, 3 steps): 4.1 min (3×3×3 k-mesh) and 5.5 min (5×5×5 k-mesh) on 16 vCPUs.", "ABINIT, r²SCAN single point with band energies (8 atoms, 4×4×4 k-mesh, bands at 57 k-points): 2.7 min on 16 vCPUs (AMD EPYC).", "Together these used 3.8 vCPU-hours."]}}